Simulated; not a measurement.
{"property": "capture of carriers at a defect's level", "host": "α-Al₂O₃", "formula": "Al2O3", "space_group": "R-3c", "defect": "Cl on a site of O next to Si on a site of Al", "symbol": "Cl_O–Si_Al", "level": "(-1/-2)", "method": "Every value is calculated by DFT, and not measured, in our plane-wave PAW DFT code. Each is under its method's name: the screened hybrid HSE06; DD-r²SCAN, which is r²SCAN with a share of 1/ε∞ = 0.322 of unscreened exact exchange; the middle-range hybrid HISS; or plain r²SCAN, whose gap is too narrow. The cell has 190 sites, on r²SCAN's lattice, with one mean-value k-point and smooth cutoffs centred on 510 eV (HSE06 and HISS) and 540 eV (DD-r²SCAN and r²SCAN). Each charge's start came from a search of many sites, shapes and spins in r²SCAN and HSE06, on an earlier build. HSE06 relaxed those starts. To find two states that a downhill path joins, one charge's structure is then given the other charge and relaxed. Each method relaxed both states at those spins, and followed each along the line through the minima, with closed shells kept unpolarised. Lower electronic states were searched for at both minima's structures, and not at the other points. The points take a looser SCF tolerance than the default, which moved a test's energy by under 0.2 meV. Where the carrier leaves its orbital on the defect, the difference of the two curves is extended as a straight line. Levels have Kumagai and Oba's correction (Phys. Rev. B 89, 195205), and count from that method's own band edges. The ions beyond the cell are added, as a second vibration that a point charge displaces, to the relaxation energies, Huang–Rhys factors, light, barriers and cross-sections. Cross-sections follow Alkauskas, Yan and Van de Walle (Phys. Rev. B 90, 075202), on each method's anharmonic curves. All take HSE06's electron–phonon coupling with the bands within 26 meV of the edge, uncorrected for the cell's charge, and a point charge's Sommerfeld factor at HSE06's harmonic mean mass. That analysis is by our own code. There is no spin–orbit coupling, dispersion term, vibrational entropy or narrowing of the gap by vibrations.", "lab_check": {"result": "This kind missed most of the marks that were set before it was compared with measurements. Only its levels passed. The figures are HSE06's, mostly for Si, Ge and GaN, and no gate oxide or silicon nitride was checked.", "levels": "Passed in HSE06 and DD-r²SCAN, and missed in the other two. 55 of 57 were found, and missed by 0.13 eV on average (10% of the gap), and by up to 0.67. DD-r²SCAN's missed by 0.13, HISS's by 0.18 and r²SCAN's by 0.28. Differences within a host missed by 0.14 eV, which is 90% of their mean size, though those over 0.2 eV had the right sign in 93% of pairs. The only three in oxides (Ga₂O₃ and ZnO) were all about 0.4 eV too shallow (34 to 71% of their depth). HSE06's gaps of GaN and AlN are 8% too narrow, and the other hybrids' 5 to 16% too wide. Oxides' gaps may be further off.", "relaxation_energies": "Missed. 20 were too large by 0.17 eV on average (53% of the measured mean), as an offset and not a factor, and the other hybrids' were larger still. In GaN about 0.07 eV of that comes from how the measured ones are defined. Changes within a host were good to 28%, and those over 0.1 eV had the right sign in 96% of pairs. Ten phonon energies were 37% too low, largely as they leave out the ions beyond the cell.", "light": "Missed. All 16 energies were too low, by 0.45 eV on average (17%; DD-r²SCAN's missed by 12% and HISS's by 11%) and by up to 1.3 in ZnO, though changes over 0.2 eV within a host all had the right sign. Ten widths in GaN were within 11% on average, but their order was unreliable.", "cross_sections": "Missed badly. 30 of 44 got a value. The 16 that release under three times their relaxation energy were off by a median factor of 10, and by up to 10⁵. The other 14 were off by a median factor of about 6,000, and by up to 10¹⁰ or more, nearly all too low, as were all 7 at attractive centres.", "barriers": "Missed. The cross-sections' own had a value for only 11, which missed by 0.02 eV on average, or as much as their size. Of the 16 classical barriers on the curves, 8 were under 0.1 eV, and the rest were 0.12 to 2.3 eV. So a high barrier or a small cross-section here doesn't show that the real capture is slow."}, "known_error": "A random sample, of 69 levels of 25 defects, was repeated in HSE06 in a cell about twice as large, at one k-point. In gaps over 2 eV the levels moved by 0.3% of the gap on average, the relaxation energies by 1.5% of their mean and the barriers by 5% of theirs. In narrower gaps those were 1.3%, 7% and 27%, the last mostly in a few cases. Cross-sections typically moved under twofold, but at worst by over 10⁵ (in Ge). By the later, fuller set of those repeats, about one in nine distances between the minima, and one in seven Huang–Rhys factors, moved by 10% or more. Searching 26 crossings in all coordinates changed their barriers by about 20% of their mean, and lowered 5 by over 0.1 eV. In a small cell, VASP's HSE06 repeated 172 sums of the two relaxation energies to 0.3% of their mean in the wider gaps, and to 0.5% in the narrower. In one more it ended in another electronic state, and was 55% higher. A barrier that rests on an extended curve is rough. Searching 61 defects again, with three times the random moves, found a lower state at 7 of their 183 stable charges (4%).", "definitions": "Q is the mass-weighted distance along the straight line from the higher charge's minimum (x = 0) to the lower's (x = 1). A charge's relaxation energy is its energy at the other's structure above its own minimum. Its phonon energy is from the cell's curvature along Q about that minimum, and its Huang–Rhys factor counts the phonons in its relaxation. A barrier on the curves is the least classical energy at which the two states meet, with the carrier at its band's edge. Tunnelling or a crossing off the line can make a real activation energy far lower, and a repulsive centre's field adds to it. Marcus's is (released − λ)²/4λ, for the mean relaxation energy λ, where the two are within twofold. A capture is inverted if it releases more than the final charge's relaxation energy. Light's energies are vertical ones, between the level and that band's edge. They're given where they lie in the gap and both charges keep the carrier on the defect, and don't show that it glows. A width is at half height, for a Gaussian. It takes one vibration along the line for all those in the cell, and so is narrower than they would give wherever soft and stiff ones both take part. A cross-section is for direct capture by many phonons alone, into one final structure, and is the coefficient over √(3kT/m), with the density-of-states mass. It leaves out capture through excited or hydrogen-like states, other vibrations, Auger capture and light, so a real one can be far larger. The carrier is taken to be in its band, though many oxides trap holes by themselves. A host's atom between the sites, with an empty site beside it, has sometimes just swung aside by about 1 Å, with its bonds whole. A small v is a vacancy.", "notes_with_values_in_HSE06_unless_they_name_another_method": ["Some of these results are doubtful; see the notes after them."], "band_gap_eV": {"HSE06": 8.11, "DD-r²SCAN": 10.15, "HISS": 9.45, "r²SCAN": 7.15}, "level_above_valence_band_eV": {"HSE06": 7.61, "DD-r²SCAN": 8.59, "HISS": 8.12, "r²SCAN": 6.97}, "distance_between_the_minima_u½Å": {"HSE06": 2.98, "DD-r²SCAN": 7.64, "HISS": 7.58, "r²SCAN": 3.03}, "longest_move_of_an_atom_Å": {"HSE06": 0.3, "DD-r²SCAN": 1.26, "HISS": 1.25, "r²SCAN": 0.27}, "part_of_each_relaxation_energy_from_ions_beyond_the_cell_eV": 0.39, "states": [{"charge": -1, "net_spin_μB": 1, "structure_in_HSE06": "One Cl lies on a 4-fold site of O, with 3 Al at 2.13 to 2.22 Å, 6 O at 2.67 to 2.75 Å and 1 Si at 2.71 Å. One Si lies between the sites, with 3 O at 1.84 to 2.02 Å. A 6-fold site of Al is empty, 1.92 Å from the Cl and 1.03 Å from the Si. Those two atoms are 2.71 Å apart.", "relaxation_energy_eV": {"HSE06": 1.76, "DD-r²SCAN": 2.68, "HISS": 2.72, "r²SCAN": 1.83}, "phonon_energy_meV": {"HSE06": 38, "DD-r²SCAN": 47, "HISS": 47, "r²SCAN": 39}, "Huang_Rhys_factor": {"HSE06": 39.0, "DD-r²SCAN": 52.0, "HISS": 53.0, "r²SCAN": 41.0}}, {"charge": -2, "net_spin_μB": 0, "structure_in_HSE06": "One Cl lies on a 4-fold site of O, with 3 Al at 2.12 to 2.23 Å, 1 Si at 2.64 Å and 4 O at 2.68 to 2.74 Å. One Si lies 0.84 Å from a 6-fold site of Al, with 3 O at 1.97 to 2.06 Å and 1 Al at 2.38 Å. Those two atoms are 2.64 Å apart.", "relaxation_energy_eV": {"HSE06": 1.46, "DD-r²SCAN": 1.89, "HISS": 1.87, "r²SCAN": 1.38}, "phonon_energy_meV": {"HSE06": 33, "DD-r²SCAN": 42, "HISS": 42, "r²SCAN": 34}, "Huang_Rhys_factor": {"HSE06": 35.0, "DD-r²SCAN": 39.0, "HISS": 39.0, "r²SCAN": 33.0}}], "electron_capture": {"reaction": "Cl_O–Si_Al(-1) + e⁻ → Cl_O–Si_Al(-2)", "centre": "repulsive", "energy_released_eV": {"HSE06": 0.5, "DD-r²SCAN": 1.56, "HISS": 1.32, "r²SCAN": 0.18}, "barrier_on_the_curves_eV": {"DD-r²SCAN": 0.05}, "Marcus's_barrier_eV": {"HSE06": 0.19, "DD-r²SCAN": 0.06, "HISS": 0.1, "r²SCAN": 0.32}, "absorbed_light_that_frees_the_carrier_eV": {"HSE06": 2.26, "DD-r²SCAN": 4.24, "HISS": 4.04, "r²SCAN": 2.01}, "doubts_on_the_cross_section": "With the coupling at Cl_O–Si_Al(-1) instead, HSE06 gives 2.5e-18 cm².", "direct_multiphonon_cross_section_at_300_K_cm²": {"HSE06": 9e-21, "r²SCAN": 3.7e-23}, "in_HSE06": {"coupling_eV_per_u½Å": 0.0078, "coupling_taken_at": "Cl_O–Si_Al(-2)", "Sommerfeld_factor_at_300_K": 0.011, "coefficient_at_300_K_cm³_per_s": 1.7e-13, "cross_section_cm²": {"150 K": 2.1e-22, "450 K": 6.6e-20}, "its_activation_energy_near_300_K_eV": 0.14}}, "hole_capture": {"reaction": "Cl_O–Si_Al(-2) + h⁺ → Cl_O–Si_Al(-1)", "centre": "attractive", "energy_released_eV": {"HSE06": 7.61, "DD-r²SCAN": 8.59, "HISS": 8.12, "r²SCAN": 6.97}, "barrier_rests_on_an_extended_curve_in": "HSE06 and r²SCAN", "barrier_on_the_curves_eV": {"HSE06": "over 2.5", "DD-r²SCAN": "over 2.5", "HISS": "over 2.5", "r²SCAN": "over 2.5"}, "Marcus's_barrier_eV": {"HSE06": "over 2.5", "DD-r²SCAN": "over 2.5", "HISS": "over 2.5", "r²SCAN": "over 2.5"}, "emitted_light_eV": {"HSE06": 5.86, "DD-r²SCAN": 5.91, "HISS": 5.4, "r²SCAN": 5.14}, "its_width_at_0_K_eV": {"HSE06": 0.71, "DD-r²SCAN": 0.51, "HISS": 0.51, "r²SCAN": 0.72}, "doubts_on_the_cross_section": "In HSE06 the capture releases over three times its relaxation energy, where one vibration gives far too little, and other routes usually take over. An attractive centre often captures much faster through its hydrogen-like states.", "direct_multiphonon_cross_section_at_300_K_cm²": {"HSE06": "under 1e-24", "r²SCAN": "under 1e-24"}, "in_HSE06": {"coupling_eV_per_u½Å": 0.016, "coupling_taken_at": "Cl_O–Si_Al(-1)", "Sommerfeld_factor_at_300_K": 31.0}}, "agreement_between_methods": {"the_level_lies": {"in the gap's upper half": "HSE06, DD-r²SCAN, HISS and r²SCAN"}, "the_lower_barrier_on_the_curves_is": {"the electron's": "HSE06, DD-r²SCAN, HISS and r²SCAN"}, "the_electron's_capture_is": {"not inverted": "HSE06, DD-r²SCAN, HISS and r²SCAN"}, "the_hole's_capture_is": {"inverted": "HSE06, DD-r²SCAN, HISS and r²SCAN"}, "range_of_λ_among_the_hybrids_as_percent_of_its_mean": 33}, "atoms_in_HSE06": {"orbital_that_takes_the_carrier": "By Löwdin's projections at x = 0.5 and one k-point, which can make like atoms differ, it has 66% on Si1 (mostly p), and 1% on the half of the atoms that is furthest from the defect.", "bonds_and_near_distances_that_change_most_Å_from_-1_to_-2": ["O9–Al4 2.217 → 2.507", "Al4–O8 2.217 → 2.505", "Al4–O7 2.186 → 2.463", "Al5–O6 2.090 → 2.329", "Al5–O10 1.899 → 2.045", "O1–Si1 1.837 → 1.967"], "columns": "atom | place at x = 0, in Å from the defect's middle | move to x = 1, in Å | moments at x = 0 and 1, in μB | Bader charges likewise", "nearest_atoms": ["Cl1 | -0.48 -0.89 -1.14 | -0.02 0.00 -0.04 | 0.09 0.00 | -0.92 -0.94", "Si1 | 0.25 0.47 1.08 | -0.03 0.11 -0.20 | 0.47 0.00 | 1.05 0.32", "O1 | 1.12 2.08 0.92 | 0.13 0.17 0.09 | 0.07 0.00 | -1.76 -1.76", "O2 | 1.26 -1.09 0.94 | -0.01 -0.01 -0.03 | 0.05 0.00 | -1.75 -1.73", "O3 | -1.76 0.27 1.00 | -0.04 -0.05 0.03 | 0.06 0.00 | -1.72 -1.72", "Al1 | 0.33 -2.52 -2.26 | -0.01 -0.01 0.00 | 0.01 0.00 | 2.57 2.57", "Al2 | -2.43 -0.96 -0.26 | 0.00 -0.01 0.01 | 0.01 0.00 | 2.57 2.57", "O4 | -0.50 1.80 -1.46 | -0.02 0.03 -0.19 | 0.03 0.00 | -1.70 -1.72", "O5 | 1.81 0.43 -1.44 | 0.01 -0.02 -0.05 | 0.02 0.00 | -1.70 -1.70", "Al3 | 0.33 0.57 -2.60 | -0.01 -0.01 -0.05 | 0.01 0.00 | 2.58 2.58", "Al4 | 0.23 0.44 3.57 | 0.01 0.02 -0.30 | 0.04 0.00 | 2.54 2.48", "Al5 | 0.24 3.08 -0.47 | -0.01 -0.21 0.02 | 0.02 0.00 | 2.59 2.58", "O6 | 0.95 4.48 0.90 | 0.01 0.09 0.06 | 0.00 0.00 | -1.72 -1.71", "O7 | 0.96 1.70 5.20 | 0.02 0.03 0.05 | 0.00 0.00 | -1.72 -1.72", "O8 | 0.97 -0.85 5.21 | 0.01 -0.03 0.04 | 0.00 0.00 | -1.72 -1.71", "O9 | -1.25 0.42 5.22 | -0.03 0.01 0.04 | 0.00 0.00 | -1.72 -1.71", "O10 | -0.69 4.54 -1.27 | 0.00 -0.03 0.01 | 0.00 0.00 | -1.73 -1.72"]}, "curves_in_HSE06": {"columns": "x | Q in u½Å | the cell's energy in eV above its own minimum, of Cl_O–Si_Al(-1) | of Cl_O–Si_Al(-2). Brackets mark a point that the curve leaves out, as one charge's electrons are changing their state there or before it, and a dash one that wasn't obtained.", "points": ["-1.22 | -3.64 | 2.611 | –", "-0.91 | -2.72 | 1.412 | (3.199)", "-0.61 | -1.82 | 0.613 | (2.400)", "-0.31 | -0.92 | 0.152 | (1.711)", "0.00 | 0.00 | 0.000 | 1.063", "0.25 | 0.74 | 0.093 | 0.612", "0.50 | 1.49 | 0.360 | 0.278", "0.75 | 2.23 | 0.787 | 0.071", "1.00 | 2.98 | 1.361 | 0.000", "1.35 | 4.03 | 2.414 | 0.156", "1.68 | 5.01 | 3.676 | 0.628", "2.00 | 5.94 | 5.152 | 1.433", "2.30 | 6.84 | (6.931) | 2.641"]}, "host_crystal": {"primitive_cell_Å": ["-4.7596 0.0000 0.0000", "2.3798 -4.1219 0.0000", "-2.3798 1.3740 4.3321"], "supercell_matrix": [[-2, -3, -1], [0, 2, -1], [3, 0, -1]], "nearest_image_Å": 12.7, "means_over_directions_in_r²SCAN": {"optical_permittivity": 3.1, "static_permittivity": 10.1, "mean_longitudinal_optical_phonon_meV": 108}, "masses_of_one_band_and_valley_in_HSE06": {"electron": {"density_of_states": 0.38, "harmonic_mean": 0.38}, "hole": {"density_of_states": 2.1, "harmonic_mean": 0.9}}}, "notes_on_the_results": {"notes_with_values_in_HSE06_unless_they_name_another_method": ["In Cl_O–Si_Al(-1), Si has left its site.", "This Cl_O–Si_Al(-2) lies 0.08 eV above the lowest that was found at that charge, and so is metastable. The level between the two charges' lowest states is at 7.53 eV from the valence band's edge.", "In DD-r²SCAN and HISS an atom ended over 0.25 Å from its start, so the values are for another structure than HSE06's.", "In DD-r²SCAN and HISS an atom moves by over 0.6 Å, so one straight vibration describes the change only roughly."]}, "run_times": ["HSE06 relaxation and search for lower electronic states in our DFT code, 4 runs (190 atoms): 22 to 42 s each on one H100.", "HSE06 in our DFT code: both charges' relaxations, the points of both curves, and the searches for lower electronic states (190 atoms): 187 s on one H100.", "HSE06 relaxation of the perfect supercell, and band edges in the primitive cell, in our DFT code (190 atoms): 22 s on one H200.", "HSE06 electron–phonon couplings with the band edges in our DFT code (190 atoms): 135 s on one H100.", "DD-r²SCAN in our DFT code: both charges' relaxations, the points of both curves, and the searches for lower electronic states (190 atoms): 357 s on one H100.", "DD-r²SCAN relaxation of the perfect supercell, and band edges in the primitive cell, in our DFT code (190 atoms): 14 s on one H200.", "HISS in our DFT code: both charges' relaxations, the points of both curves, and the searches for lower electronic states (190 atoms): 259 s on one H100.", "HISS relaxation of the perfect supercell, and band edges in the primitive cell, in our DFT code (190 atoms): 28 s on one H200.", "r²SCAN in our DFT code: both charges' relaxations, the points of both curves, and the searches for lower electronic states (190 atoms): 613 s on 32 vCPUs (Intel Xeon 6975P-C).", "r²SCAN relaxation of the perfect supercell, and band edges in the primitive cell, in our DFT code (190 atoms): 12 s on 32 vCPUs (AMD EPYC)."]}